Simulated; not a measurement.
{"fragment": "SiHF3", "formula": "SiHF3", "face": "Ir(100)", "about": "Part of a network of reactions for the thermal atomic layer deposition of Ir on itself. The slab was cut from the crystal at rev-vdW-DF2's lattice (a = 3.859 Å), and is 7.7 Å thick, with its lowest 60% of atoms held. In rev-vdW-DF2 its surface energy is 22% above that of the lowest face that was tried, (111). In rev-vdW-DF2's tests of this slab with Cl, CO and an adatom, a finer k-mesh than the energies' moved an energy of adsorption by up to 0.009 eV (0.5%), a wider cell (where the site was the same) by 0.02 eV (0.9%), and more held layers by 0.06 eV (3.3%), where the percentages are of those energies' mean size. This face is as it was cut. A real clean Ir(100) takes on a denser, nearly hexagonal top layer, which many adsorbates undo, and which wasn't calculated.", "method": "Plane-wave PAW DFT. rev-vdW-DF2 made the structures and vibrations, from starts that learned potentials proposed, and r²SCAN+rVV10, optB88-vdW and RPBE are single points on those structures. optB88-vdW is close kin to rev-vdW-DF2, so their agreement shows little, and RPBE has no dispersion, so it binds large fragments too weakly. A star marks what is adsorbed. Each fragment is alone in its cell on a clean face, where a film that grows is crowded and rough. Energies are electronic, with no zero-point energy unless they say so. The slab is Ir80, with its lowest 48 atoms held, in a cell of 1.19 nm² by 25 Å, with a dipole correction. Its k-mesh is 2×2 shifted for structures and 3×3 shifted for energies, which are extrapolated from a Gaussian smearing of 0.2 eV. Each energy had a search for lower electronic states. rev-vdW-DF2's also tested for a magnet, and the other methods have spin only where it found one. Free molecules and solids were relaxed in rev-vdW-DF2 too, in cells and meshes of their own, and each method has one cutoff for them and the slab. Atoms count as bonded within 1.22 times the sum of their covalent radii plus 0.1 Å, and hollows of different stacking aren't told apart. Wavenumbers are with the slab held still, so by the reduced mass the stretch of a bond to one of its atoms is too low, by up to about half where that atom is much the lighter.", "search": "The learned potential PET-MAD relaxed 112 starts, which were made by bringing the free molecule down onto the face, so a form that lies behind a barrier isn't among them. It then tried 64 changes to the lowest. Another learned potential relaxed 144 more starts. DFT relaxed 5 of the proposed structures.", "known_errors": ["Against 9 binding energies of H, O and small molecules on Ru, Rh and Ir, derived from measurements, the mean absolute error was 0.33 eV (29% of the mean size) in rev-vdW-DF2, 0.49 (43%) in r²SCAN+rVV10, 0.33 (29%) in optB88-vdW and 0.29 (25%) in RPBE. In rev-vdW-DF2, all of them were too strong. RPBE's error is mostly that of NH₃ and two alkanes, which it binds too weakly or not at all. In rev-vdW-DF2, 7 differences between them of over 0.2 eV (0.61 on average) were 25% off, and 100% had the right sign. So rev-vdW-DF2 missed our pass mark (0.2 eV and 25%, with differences under 50% off and 85% right in sign). Trends between faces are barely tested. No measured case had a halogen, a precursor or a large ligand, or was on Mo or a compound.", "A random 75 early fragments were searched again, about three times as hard and from another seed. In rev-vdW-DF2 that found a state over 0.1 eV lower (3% of a mean formation energy) in 6 of them, by at most 0.8 eV. The larger ones among them had had about 50 to 65 starts on PET-MAD, where later ones have 112."], "first_starts_that_became_something_else_on_PET-MAD": {"SiF3* + H*": 34}, "outcome": "No minimum was found in which it stays whole. In rev-vdW-DF2 the lowest of its starts relaxed to SiF3* + H*.", "run_times": ["a search for a fragment's poses with the learned potential PET-MAD (85 atoms): 478 s on 16 vCPUs (AMD EPYC).", "relaxations with a learned potential, and not DFT (85 atoms): 8 s on one shared H100.", "rev-vdW-DF2 relaxation of a slab, 6 runs (80 to 85 atoms): 58 to 595 s each on 16 vCPUs (AMD EPYC, Intel Xeon).", "rev-vdW-DF2 single point on a slab, with a search for lower electronic states, 2 runs (80 atoms): 29 to 641 s each on 16 vCPUs (AMD EPYC).", "r²SCAN+rVV10 single point on a slab, with a search for lower electronic states (80 atoms): 193 s on 16 vCPUs (AMD EPYC).", "optB88-vdW single point on a slab, with a search for lower electronic states (80 atoms): 49 s on 16 vCPUs (AMD EPYC).", "RPBE single point on a slab, with a search for lower electronic states (80 atoms): 56 s on 16 vCPUs (AMD EPYC)."]}